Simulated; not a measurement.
{"formula": "LaPd3Rh4O12", "space_group": "Im-3", "property": "band gap", "method": {"name": "HSE06, without phonons or spin–orbit coupling", "program": "dft", "known_error": "In our tests HSE06 and r²SCAN disagreed on which magnets are half-metals, as on Co₂MnSi and Co₂FeSi, and we have no test of one spin's gap against measurement."}, "notes": ["HSE06 exaggerates a metal's splitting of the spins, and can make a half-metal of one that really has no such gap, or no moments.", "The calculation keeps the crystal's symmetry, so it could miss a gap that needs orbitals or charges to order, or atoms to pair.", "An atomic sphere holds only a third to three quarters of a 4d or 5d ion's spin.", "The remaining notes are on the crystal's structure and ground state.", "Without a U, r²SCAN can turn an insulating oxide or halide with moments into a metal.", "r²SCAN can give a metal moments that are too large, or that the real one lacks, and can choose the wrong order."], "caution": "Some of these results are doubtful; see the notes after them.", "structure": {"cell": {"a": 7.57}, "sites": [["La", "2a", 0, 0, 0], ["Pd", "6b", 0, 0.5, 0.5], ["Rh", "8c", 0.25, 0.25, 0.25], ["O", "24g", 0, 0.1737, 0.301]], "relaxed_in": "r²SCAN", "starting_structure": "a calculated one from the Alexandria database"}, "values": {"band_gap_eV": 0.0, "gap_of_one_spin_eV": 1.93, "sizes_of_the_largest_moments_within_atomic_spheres_μB": {"Rh": 0.34}}, "ground_state": {"method": "r²SCAN", "program": "dft", "energy_above_hull_meV_per_atom": 13, "band_gap_eV": 0.0, "magnetic_order": "ferromagnetic", "kind_of_order_is_decided_in_this_method": false}, "notes_on_the_results": {"notes": ["It is a half-metal in HSE06: the majority spin has a gap of 1.93 eV, with the Fermi level about 0.2 eV above the gap's lower edge.", "In r²SCAN it isn't a half-metal.", "HSE06's run for the gap ends with other moments than the ground state's: the net moment per formula unit goes from 0.82 to 3.00 μB.", "The remaining notes are on the crystal's structure and ground state.", "The magnetic order is undecided, since the lowest states are too close to rank with confidence.", "The ground state's Fermi level lies about 0.8 eV below a gap of about 0.5 eV, with 3 holes between them for every 20 atoms."]}, "run_times": {"this_property": ["HSE06 single point with band energies (20 atoms, 4×4×4 k-mesh, bands at 6 k-points, spin-polarised): 2.5 min on 16 vCPUs (Intel Xeon).", "PBEsol+U single point (20 atoms, 3×3×3 k-mesh, spin-polarised): 12 s on 4 vCPUs (Intel Xeon).", "HSE06 single point (20 atoms, 4×4×4 k-mesh, spin-polarised): 75 s on 16 vCPUs (Intel Xeon).", "Together these used 61 vCPU-minutes."]}}